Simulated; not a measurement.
{"formula": "La12Co6Pt", "space_group": "Im-3", "property": "altermagnetism and spin splitting", "method": {"name": "r²SCAN", "program": "dft", "known_error": "Its classing of a given order agreed with a second analysis for all 137 antiferromagnets in our tests, so it is as sure as the calculated order and structure."}, "notes": ["In the calculated order, spins are parallel out to 2.26 Å, and opposed in 1/3 of the Co–Co pairs at 4.05 Å. The real crystal's pattern can be another.", "The values leave out spin–orbit coupling.", "The remaining notes are on the crystal's structure and ground state.", "r²SCAN puts the magnetic metals Cr, Fe and Co too low in energy beside many of their compounds, so one that has been made can seem unstable, most of all where that element is among its competing phases.", "A non-collinear magnetic order, of which none was calculated, may be lower.", "r²SCAN can give a metal moments that are too large, or that the real one lacks, and can choose the wrong order."], "caution": "The crystal's structure or ground state is in some doubt; see the notes after the results.", "values": {"is_altermagnet": false, "largest_spin_moment_within_a_sphere_μB": 1.06}, "structure": {"cell": {"a": 10.034}, "sites": [["La", "24g", 0, 0.1891, 0.3029], ["Co", "12e", 0.1128, 0, 0.5], ["Pt", "2a", 0, 0, 0]], "relaxed_in": "r²SCAN", "starting_structure": "a guess, made by putting other elements into a known structure and scaling its cell"}, "ground_state": {"method": "r²SCAN", "program": "dft", "energy_above_hull_meV_per_atom": 122, "magnetic_order": "antiferromagnetic", "kind_of_order_is_decided_in_this_method": false}, "notes_on_the_results": {"notes": ["It isn't an altermagnet, since a translation takes one spin's atoms to the other's, which makes the two spins' bands the same at every k-point. None of the orders that were searched is one.", "The remaining notes are on the crystal's structure and ground state.", "The magnetic order is undecided, since the lowest states are too close to rank with confidence.", "In its magnetic order, a distortion strains the crystal by up to 0.6% and shifts atoms by up to 0.06 Å, which is averaged out in the structure that is given."]}}